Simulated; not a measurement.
{"formula": "LaNi3Sn2", "space_group": "P-62m", "property": "relaxed structure and formation energy", "method": {"name": "r²SCAN", "program": "dft", "known_error": "On alloys and other crystals with few anions or none in our tests, it missed measured formation enthalpies by 0.05 eV per atom and volumes by 1.5% on average. Its competing phases and elements may have used any of our builds. Put on one zero, their energies agreed within 0.13 meV per atom in nine of ten, but about one magnetic run in fifty ended in another state."}, "notes": ["A learned potential took the relaxation's first steps, and DFT finished it. No distortion of lower symmetry was looked for, except any that an order of spins or orbitals brings, so the crystal may be unstable against one.", "The values with spin–orbit coupling rest on a further run, with no atom moved. All the others leave it out.", "The hull is built from a list of measured and predicted phases of these elements, in the same method. Most of those were relaxed by a learned potential and then loosely by DFT, which in a few left the potential's cell as it was.", "In our tests the cohesive energies of 22 transition metals missed by 0.4 eV per atom on average, and a compound carries its elements' errors in proportion.", "The states at the Fermi level are averaged over about 0.1 eV.", "A label such as La1 counts that element's sites, in the structure's order.", "The formation energy is relative to double hcp La, ferromagnetic fcc Ni and grey Sn.", "Our list of phases has no other structure of this formula, so none was compared.", "r²SCAN puts grey tin, the reference for Sn, about 0.1 eV per atom too far below white tin, the metal (against the real difference in Mehl et al., arXiv:2010.07168). So a metal's formation energy can be about 0.1 eV too high for each Sn atom, as our fit to measured intermetallics also finds, with a wide scatter. That changes its energy above the hull only where elemental Sn is a competing phase."], "structure": {"cell": {"a": 9.397, "c": 4.318}, "sites": [["La", "1a", 0, 0, 0], ["La", "2d", "1/3", "2/3", 0.5], ["Ni", "3g", 0.2836, 0, 0.5], ["Ni", "6j", 0.1588, 0.7812, 0], ["Sn", "3f", 0.4553, 0, 0], ["Sn", "3g", 0.7369, 0, 0.5]], "relaxed_in": "r²SCAN", "before_relaxation": {"source": "a guess, made by putting other elements into another crystal's structure, and relaxing or resizing it with learned potentials", "space_group": "P-62m", "cell": {"a": 9.44, "c": 4.316}, "sites": [["La", "1a", 0, 0, 0], ["La", "2d", "1/3", "2/3", 0.5], ["Ni", "3g", 0.279, 0, 0.5], ["Ni", "6j", 0.1576, 0.7762, 0], ["Sn", "3f", 0.4511, 0, 0], ["Sn", "3g", 0.735, 0, 0.5]]}}, "values": {"formation_energy_eV_per_atom": -0.448, "energy_above_hull_meV_per_atom": 34, "cohesive_energy_eV_per_atom": 4.52, "band_gap_eV": 0.0, "states_at_fermi_level_per_eV_per_atom": 0.59, "unenhanced_sommerfeld_coefficient_mJ_per_K2_per_mol_of_atoms": 1.39, "density_g_per_cm3": 8.33, "volume_Å3_per_atom": 18.35, "magnetic_order": "none", "formation_energy_with_spin_orbit_eV_per_atom": -0.449, "band_gap_with_spin_orbit_eV": 0.0, "states_at_fermi_level_with_spin_orbit_per_eV_per_atom": 0.59, "dimensions_of_bonding": 3, "is_polar": false, "nearest_neighbours_Å": {"Ni–Sn": 2.5, "La–Ni": 3.09}, "neighbours": {"La1": "12 Ni (6 at 3.09 and 6 at 3.43 Å) and 6 Sn at 3.28 Å", "La2": "9 Ni (6 at 3.21 and 3 at 3.39 Å) and 9 Sn (6 at 3.49 and 3 at 3.51 Å)", "Ni1": "4 Sn (2 at 2.57 and 2 at 2.70 Å), 4 Ni at 2.80 Å and 4 La (2 at 3.39 and 2 at 3.43 Å)", "Ni2": "4 Sn (1 at 2.50, 2 at 2.54 and 1 at 2.65 Å), 3 Ni (1 at 2.58 and 2 at 2.80 Å) and 3 La (1 at 3.09 and 2 at 3.21 Å)", "Sn1": "6 Ni (2 at 2.50, 2 at 2.65 and 2 at 2.70 Å), 2 Sn at 3.42 Å and 4 La at 3.49 Å", "Sn2": "6 Ni (4 at 2.54 and 2 at 2.57 Å), 4 La (2 at 3.28 and 2 at 3.51 Å) and 2 Sn at 3.42 Å [distorted icosahedron]"}, "lowest_mixture_of_other_formulas": [{"formula": "LaNi2Sn2", "space_group": "P2_1/m", "share_of_atoms": 0.833, "formation_energy_eV_per_atom": -0.578, "structure_is_from": "OQMD"}, {"formula": "Ni", "share_of_atoms": 0.167}], "energy_above_that_mixture_meV_per_atom": 34}, "notes_on_the_results": {"notes": ["The relaxed crystal is itself among the listed phases, one built by analogy with a form of TbNi₃Sn₂.", "No lower state came from starting with parallel or opposed spins."]}, "run_times": {"relaxation_and_ground_state": ["The learned potential PET-OMat, first guess at the structure, which DFT may not use (18 atoms): 11 s on 4 vCPUs (AMD EPYC).", "r²SCAN single point, 7 runs (18 atoms): from 39 s (128 k-points, light settings) to 85 s (324 k-points) on 4 vCPUs (Intel Xeon), summing to 7.3 min.", "r²SCAN single point, 4 runs (spin-polarised, light settings): from 15 s (36 atoms, 4×4×4 k-mesh) to 54 s (18 atoms, 128 k-points) on 16 vCPUs, summing to 2.4 min.", "r²SCAN relaxation (18 atoms, 144 k-points, 5 steps): 13 s on 16 vCPUs (AMD EPYC).", "r²SCAN single point with band energies (18 atoms, 225 k-points, bands at 88 k-points): 98 s on 16 vCPUs (Intel Xeon).", "r²SCAN single point with density of states (18 atoms, 63 k-points, 504-point k-mesh for the density of states): 9 s on 16 vCPUs (AMD EPYC).", "r²SCAN+SOC single point with density of states (18 atoms, 63 k-points, 504-point k-mesh for the density of states): 1.7 min on 16 vCPUs (Intel Xeon).", "Together these used 2.1 vCPU-hours."]}}